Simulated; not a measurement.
{"formula": "Ti3Ta3Si4", "space_group": "Amm2", "property": "surface energy and work function", "of": {"face": "(0 1 1)", "terminations": ["Ta, with Si at 0.83 Å and Ta at 1.15 Å beneath it as cut", "Si, with Ti at 0.27 Å, Ti at 1.32 Å, Si at 1.62 Å, Ta at 2.47 Å, Si at 3.29 Å and Ti at 3.62 Å beneath it as cut"]}, "method": {"name": "r²SCAN on a slab", "program": "dft", "known_error": "In our r²SCAN tests, work functions were 0.2 eV too low on average and up to 0.7 (37 faces of 16 crystals), and five elements' mean surface energies within 21% of measurement; compounds' are untested."}, "notes": ["The surface stress is rough: in our test on one face of a metal, it went from 0.8 to 1.9 N/m with the mesh and the thickness.", "The cut breaks 26.2 Ti–Ta (3.01 to 3.49 Å), 17.4 Ta–Si (2.63 to 2.67 Å), 8.7 Ti–Si (2.64 Å), 4.4 Si–Si (2.40 Å) and 4.4 Ti–Ti (3.49 Å) bonds per nm², for the two new faces together.", "The slab's two sides differ, so its energy and stress are their means, and any pair of numbers is in the order of the terminations.", "The slab is bare and stoichiometric. A learned potential (PET-OMat) chose its cut and starting positions, from which r²SCAN relaxed it, with its middle held. A reconstruction may have been missed, and no other thickness was tried.", "The values leave out spin–orbit coupling."], "structure": {"cell": {"a": 3.438, "b": 9.414, "c": 9.46}, "sites": [["Ti", "2a", 0, 0, 0], ["Ti", "4d", 0, 0.1721, 0.3288], ["Ta", "2a", 0, 0, 0.6556], ["Ta", "4e", 0.5, 0.2495, 0.579], ["Si", "2b", 0.5, 0, 0.201], ["Si", "2b", 0.5, 0, 0.4511], ["Si", "4e", 0.5, 0.1276, 0.8312]], "relaxed_in": "r²SCAN", "starting_structure": "a guess, made by putting other elements into another crystal's structure, and relaxing or resizing it with learned potentials", "slab": {"atoms": 20, "thickness_A": 13.3, "surface_cell": {"a": 3.44, "b": 6.67, "gamma": 90.0}}}, "values": {"mean_surface_energy_J_per_m2": 2.72, "work_function_eV": [3.6, 4.34], "mean_tensile_surface_stress_averaged_over_directions_N_per_m": 2.2, "outer_atoms_move_out_from_slab_middle_A": [{"Ta": -0.18}, {"Si": 0.04}]}, "ground_state": {"method": "r²SCAN", "program": "dft", "energy_above_hull_meV_per_atom": 0, "magnetic_order": "none"}, "notes_on_the_results": {"notes": ["Another cut of this face gives 2.69 J/m², as the mean of its two sides."]}, "run_times": {"this_property": ["The learned potential PET-OMat, first guess at the structure, which DFT may not use (10 atoms): 7 s on 4 vCPUs (Intel Xeon).", "The learned potential PET-OMat, screening and relaxations of candidate slabs, 3 runs (at most 112 atoms): from 45 s (1 face) to 2.9 min (14 faces) on 16 vCPUs, summing to 4.4 min.", "r²SCAN relaxation in a fixed cell, 6 runs (cell with vacuum): from 43 s (20 atoms, 66 k-points, 5 steps) to 2.2 min (50 atoms, 20 k-points, 5 steps) on 16 vCPUs, summing to 7.6 min.", "r²SCAN single point, 10 runs: from 19 s (10 atoms, 1,344 k-points) to 2.2 min (30 atoms, 96 k-points, cell with vacuum) on 16 vCPUs, summing to 11 min.", "Together these used 6.2 vCPU-hours.", "These runs were for 6 cuts of its faces together."]}}